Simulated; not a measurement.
{"formula": "BaMgSn", "space_group": "Pnma", "property": "orbital make-up of the electronic states", "method": {"name": "r²SCAN, with Löwdin's projections of the states", "program": "our DFT code", "known_error": "In our tests on 61 crystals, our DFT code and VASP agreed within 0.05 eV on a centre and 1 point on a share nine times in ten, but another choice of orbitals often changes a share by 10 to 60% of itself, and typically moves a centre by 0.1 eV, or by 0.3 for an early metal's d and 0.7 for a metal's p."}, "notes": ["Our DFT code projects the states on free atoms' orbitals, made orthogonal by Löwdin's method, and our own script averages over energy, so counts and shares are approximate.", "A shell's centre is the mean energy of the middle 80% of its filled states, over all its element's atoms, and its marks are the means around their 10% and 90% points. Its count includes its share of the bonds, so a formally empty shell has one too.", "Energies are from the valence-band top, and states are counted down to −17 eV. A shell may have gaps between its marks, so its centre is a mean and needn't be a level. Weight in a distant band can pull a mark far out, and the centre too.", "The shares of the highest filled and the lowest empty state are means over any states that are degenerate with them. Those within 0.3 eV can differ, since a flatter band nearby can outweigh that state.", "The rest of the states lies in shells that aren't named, such as most elements' outer s, or in no orbital, as between the atoms. Most metals' empty p shells aren't projected on, so their neighbours' counts and shares take in part of that weight.", "The empty d shell of Ba is projected on for the shares, and not for the counts.", "The d shell of Ba is wide enough to take in part of the neighbours' states, so its weight in the filled states can be too high.", "These states are calculated without spin–orbit coupling, which would split Ba 5p and Sn 5p, and could mix or swap the make-up of the band edges.", "The remaining notes are on the crystal's structure and ground state.", "The ground state's two gaps alone don't show whether spin–orbit coupling has inverted the bands.", "With spin–orbit coupling a gap in r²SCAN is usually too narrow, unless the bands are inverted, so it needn't be nearer the real one than the gap without."], "caution": "The crystal's structure or ground state is in some doubt; see the notes after the results.", "values": {"filled_shells": {"Ba 5p": {"electrons_per_atom": 6.0, "centre_eV": -14.15, "lower_mark_eV": -14.3, "upper_mark_eV": -14.0}, "Sn 5s": {"electrons_per_atom": 1.7, "centre_eV": -7.13, "lower_mark_eV": -7.6, "upper_mark_eV": -5.3}, "Sn 5p": {"electrons_per_atom": 4.4, "centre_eV": -1.7, "lower_mark_eV": -3.4, "upper_mark_eV": -0.7}}, "shares_within_0.3_eV_of_the_valence_band_top_percent": {"Sn 5p": 70, "Ba 5d": 22, "Sn 5s": 1, "the rest": 7}, "shares_within_0.3_eV_of_the_conduction_band_bottom_percent": {"Ba 5d": 58, "Sn 5p": 20, "Sn 5s": 1, "the rest": 21}, "shares_of_the_highest_filled_state_percent": {"Sn 5p": 85, "Ba 5d": 9, "the rest": 6}, "shares_of_the_lowest_empty_state_percent": {"Ba 5d": 42, "Sn 5p": 28, "Sn 5s": 5, "the rest": 25}}, "structure": {"cell": {"a": 8.607, "b": 5.102, "c": 8.881}, "sites": [["Ba", "4c", 0.0056, 0.25, 0.1912], ["Mg", "4c", 0.1513, 0.25, 0.5733], ["Sn", "4c", 0.2937, 0.25, 0.898]], "relaxed_in": "r²SCAN", "starting_structure": "a calculated one from the Open Quantum Materials Database"}, "ground_state": {"method": "r²SCAN", "program": "our DFT code", "energy_above_hull_meV_per_atom": 27, "magnetic_order": "none"}, "notes_on_the_results": {"notes": ["The highest energy at which Ba 5p holds most of the states is −13.93 eV, and the next band begins 5.70 eV above that.", "The remaining notes are on the crystal's structure and ground state.", "The crystal lies 27 meV per atom above another structure of this formula, in space group P4/nmm.", "In r²SCAN, a gap as narrow as this crystal's is often half the real one, or less."]}, "run_times": {"this_property": ["Our DFT code, r²SCAN single point with density of states, 2 runs (12 atoms, 96 k-points, 539-point k-mesh for the density of states): 28 to 29 s each on 16 vCPUs (AMD EPYC).", "Of these, the runs added for the analysis of the shells (methods run: r²SCAN) used 7.7 vCPU-minutes.", "Of these, the runs added for the analysis of the band edges (methods run: r²SCAN) used 7.5 vCPU-minutes.", "A calculation may also rest on runs that weren't added for it."]}}